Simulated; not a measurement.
{"formula": "YZr2Co3", "space_group": "P4/mmm", "property": "Bader charges", "method": {"name": "r²SCAN, with Bader's analysis of the density", "program": "our DFT code", "known_error": "In our tests on over 100 crystals, our DFT code's and VASP's mean charges of an element differed by 0.01 e in the median, and by about 0.3 e at most, in perchlorates, where our DFT code's match a calculation with all the electrons."}, "notes": ["Sites are numbered by element in the order of the structure's list, and are given only where an element's atoms differ by 0.05 e or more.", "A Bader charge is not an oxidation state: in a salt it's usually smaller, and in an alloy it also counts how the atoms share the space.", "Our own script averages the atoms' charges, and gives any maximum of the density on a bond between two like atoms of a non-metal or metalloid to those atoms.", "Electrons between the atoms, as in an electride, count as an atom's unless the density has a maximum there.", "The remaining notes are on the crystal's structure and ground state.", "r²SCAN can give a metal moments that are too large, or that the real one lacks, and can choose the wrong order."], "values": {"mean_charges_e": {"Y": 1.44, "Zr": 1.36, "Co": -1.39}, "charges_of_unlike_sites_e": {"Co1": -1.28, "Co2": -1.45}, "mean_basin_volumes_Å3": {"Y": 15.6, "Zr": 14.4, "Co": 20.0}}, "structure": {"cell": {"a": 3.254, "c": 9.873}, "sites": [["Y", "1a", 0, 0, 0], ["Zr", "2g", 0, 0, 0.3372], ["Co", "1d", 0.5, 0.5, 0.5], ["Co", "2h", 0.5, 0.5, 0.192]], "relaxed_in": "r²SCAN", "starting_structure": "a calculated one from the Alexandria database"}, "ground_state": {"method": "r²SCAN", "program": "our DFT code", "energy_above_hull_meV_per_atom": 0, "magnetic_order": "ferromagnetic"}, "run_times": {"this_property": ["Our DFT code, r²SCAN single point with Bader charges (6 atoms, 968 k-points, spin-polarised): 56 s on 4 vCPUs (AMD EPYC)."]}}